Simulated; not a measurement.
{"formula": "Ba4PtAu", "space_group": "C2/c", "property": "electric field gradients and quadrupole couplings", "method": {"name": "r²SCAN+rVV10", "program": "dft", "known_error": "These runs use's own PAW data, which differ from the ground state's."}, "notes": ["The gradients are for atoms at rest. Vzz is the tensor's principal value of largest size. A coupling is the size of eQVzz/h, for the isotope's tabulated quadrupole moment Q (Stone, IAEA, INDC(NDS)-0833, 2021). A site's number counts its element's sites in the structure's order.", "Spin–orbit coupling is left out, which can move the gradients at and beside Pt and Au. In our tests it moved some heavy elements' by next to nothing, and Bi's in Bi₂Se₃ by over half.", "We haven't compared a gradient at Pt with measurement, so the known error doesn't cover it."], "caution": "Some of these results are doubtful; see the notes after them.", "structure": {"cell": {"a": 9.325, "b": 18.365, "c": 7.915, "beta": 125.81}, "sites": [["Ba", "8f", 0.2392, 0.1822, 0.2489], ["Ba", "8f", 0.2375, 0.053, 0.7379], ["Pt", "4e", 0, 0.0684, 0.25], ["Au", "4e", 0, 0.5688, 0.25]], "relaxed_in": "r²SCAN+rVV10", "starting_structure": "a calculated one from the Alexandria database"}, "values": {"sites": {"Ba1": {"Vzz_1e21_V_per_m2": 4.21, "asymmetry": 0.46, "isotope": "137Ba", "quadrupole_coupling_size_MHz": 24.0, "highest_NQR_line_MHz": 12.4}, "Ba2": {"Vzz_1e21_V_per_m2": -4.47, "asymmetry": 0.44, "isotope": "137Ba", "quadrupole_coupling_size_MHz": 25.5, "highest_NQR_line_MHz": 13.2}, "Pt": {"Vzz_1e21_V_per_m2": -2.61, "asymmetry": 0.17}, "Au": {"Vzz_1e21_V_per_m2": 3.23, "asymmetry": 0.44, "Vzz_axis": "at 43° to its shortest bond (to Ba)", "isotope": "197Au", "quadrupole_coupling_size_MHz": 42.8, "highest_NQR_line_MHz": 22.1}}}, "ground_state": {"method": "r²SCAN+rVV10", "program": "dft", "energy_above_hull_meV_per_atom": 33, "magnetic_order": "none"}, "notes_on_the_results": {"notes": ["At Au, a coarser mesh of k-points changes the gradient by 6%.", "By Löwdin's projections in the DFT code, Au's d orbitals hold 9.70 electrons, and dxy + dx²−y² − (dxz + dyz)/2 − dz² is +0.01, with z along the axis of Vzz. These counts move charge from anions to cations, so they compare only between sites with like neighbours, and to about 0.03 electron. A positive imbalance makes Vzz more positive, but uneven p orbitals, which aren't counted, often outweigh it.", "The gradient at Pt is what is left of large parts that cancel.", "The gradient at Au is less sure than the known error says. Those of linear gold(I) were 11 to 38% too small, and those of square-planar gold(III) up to 1.9 mm/s off, most of all where the measured one is near zero.", "At Ba1, Ba2 and Pt, a coarser mesh of k-points may change the gradient by up to a quarter, or by 0.04 × 10²¹ V/m² where it is small."]}, "run_times": {"this_property": ["r²SCAN+rVV10 single point with electric field gradients (12 atoms, 384 k-points): 81 s on 16 vCPUs (Intel Xeon).", "r²SCAN+rVV10 single point with electric field gradients on a coarser k-mesh as a check (12 atoms, 189 k-points): 1.7 min on 4 vCPUs (Intel Xeon).", "r²SCAN+rVV10 single point (12 atoms, 189 k-points): 37 s on 16 vCPUs (AMD EPYC).", "Together these used 38 vCPU-minutes."]}}